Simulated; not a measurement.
{"formula": "TbCrTeO6", "space_group": "P-31c", "property": "electric field gradients and quadrupole couplings", "method": {"name": "r²SCAN+U (U = 1 eV on Cr)", "program": "our DFT code", "known_error": "In our tests on 74 crystals, none a known magnet or with a U, 83 quadrupole couplings lay typically 10% from the measured ones, but small ones can be far off, and in four salts with nearly degenerate d orbitals Fe's Mössbauer splittings were mostly 1.6 to 3 times too large."}, "notes": ["The gradients are for atoms at rest. Vzz is the tensor's principal value of largest size. A coupling is the size of eQVzz/h, for the isotope's tabulated quadrupole moment Q (Stone, IAEA, INDC(NDS)-0833, 2021).", "Spin–orbit coupling is left out, which can move the gradients at and beside Te. In our tests it moved some heavy elements' by next to nothing, and Bi's in Bi₂Se₃ by over half.", "The gradients are those of the magnetic state, whose order, uneven filling of the orbitals or slight distortion can give a site a gradient or an asymmetry that the structure's symmetry forbids. Where it makes a site's atoms differ, the largest is given. An NQR line leaves out the hyperfine field of that order, which would split it.", "Any hyperfine field from the 4f moments of Tb is left out.", "The remaining notes are on the crystal's structure and ground state.", "Tb is calculated as trivalent, with its 4f electrons held in the core, so their moment and levels are left out. Its PAW file is pslibrary's, regenerated with an added f projector that was set by agreement with VASP.", "Tb's filled 4f level can really lie above the anions' bands, and narrow the gap greatly.", "In our tests on oxides, the gap in r²SCAN with a U missed measured ones by 0.5 eV on average, and was about as often too wide as too narrow.", "The ground state's values with spin–orbit coupling are our DFT code's without it, plus the changes that VASP finds in r²SCAN+U, since our DFT code can't add it with our PAW files that hold 4f electrons in the core.", "r²SCAN+U can choose the wrong magnetic order, or give one to a crystal that really has none."], "caution": "The crystal's structure or ground state is in some doubt; see the notes after the results.", "structure": {"cell": {"a": 5.125, "c": 9.782}, "sites": [["Tb", "2b", 0, 0, 0], ["Cr", "2c", "1/3", "2/3", 0.25], ["Te", "2d", "2/3", "1/3", 0.25], ["O", "12i", 0.009, 0.3665, 0.6407]], "relaxed_in": "r²SCAN+U (U = 1 eV on Cr)", "starting_structure": "a calculated one from the Materials Project"}, "values": {"sites": {"Tb": {"Vzz_1e21_V_per_m2": null}, "Cr": {"Vzz_1e21_V_per_m2": 0.9, "asymmetry": 0.02, "isotope": "53Cr", "quadrupole_coupling_size_MHz": 3.26, "highest_NQR_line_MHz": 1.63}, "Te": {"Vzz_1e21_V_per_m2": 3.05, "asymmetry": 0.04}, "O": {"Vzz_1e21_V_per_m2": 9.71, "asymmetry": 0.7, "Vzz_axis": "towards a neighbouring Te", "isotope": "17O", "quadrupole_coupling_size_MHz": 6.01, "highest_NQR_line_MHz": 1.67}}}, "ground_state": {"method": "r²SCAN+U", "program": "our DFT code", "energy_above_hull_meV_per_atom": 0, "magnetic_order_without_4f_moments": "antiferromagnetic"}, "notes_on_the_results": {"notes": ["In 10²¹ V/m², Vzz comes out as −7.38 (asymmetry 0.00) at Tb. That isn't given as a value, since the 4f electrons are frozen as a round shell, which leaves out their own gradient.", "By Löwdin's projections, O's p orbital along the axis of Vzz holds 1.52 electrons, and the two across it 1.77 each on average. These counts move charge from anions to cations, so they compare only between sites with like neighbours, and to about 0.03 electron. In our tests such counts followed large changes of a gradient, but not always those of about 10%.", "The remaining notes are on the crystal's structure and ground state.", "Learned potentials relaxed some other structures of this formula and put them higher, and DFT didn't calculate them, so one may still be lower."]}, "run_times": {"this_property": ["Our DFT code, r²SCAN+U single point with electric field gradients (36 atoms, 128 k-points, spin-polarised): 44 s on 16 vCPUs (AMD EPYC).", "Our DFT code, r²SCAN+U single point (36 atoms, 128 k-points, spin-polarised): 66 s on 16 vCPUs (AMD EPYC).", "Together these used 29 vCPU-minutes."]}}